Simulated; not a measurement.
{"formula": "BiAlO3", "space_group": "R3c", "property": "point defect", "of": {"defect": "Bi on Al's site"}, "method": {"name": "r²SCAN supercell at one k-point, searched from several starting structures in PBEsol, relaxed in VASP, given its energies by single points in our DFT code, corrected for its size, and set against HSE06's band edges", "program": "VASP 6.6.1 for the supercells' structures, with our DFT code for their energies, our DFT code for the band edges and the permittivity, and pydefect 0.10.1 for the correction", "known_error": "This sort of defect wasn't checked systematically, but donors' levels deeper than 0.1 eV were 0.4 eV from measured ones on average, and anion vacancies' 0.6 eV; formation energies were 0.5 eV off for Schottky and Frenkel pairs, nearly all in halides, and a like calculation of neutral oxygen vacancies was 0.8 eV off. All those tests but the oxygen vacancies' had VASP's energies for the supercells, and not our DFT code's. The cells weren't relaxed again in our DFT code, which would usually change the energies only slightly. A capture's relaxation and emission peak are more sensitive to that."}, "notes": ["Charges from +2 to 0 were calculated, in a supercell of 80 atoms whose images lie 10.7 Å apart. There, at one mean-value k-point, away from Γ, VASP relaxed nine defect structures with PBEsol, and then, with r²SCAN, the best at each charge that the defect held. A relaxation stops, often at its first step in the second functional, once it is predicted to gain under 4 meV more in the first or 8 meV in the second, and that gain is counted. One that runs out of steps may have up to 50 meV left. The size correction (after Kumagai and Oba) uses a static permittivity of 30 to 56 by axis.", "Only the nearest neighbours are listed, so longer bonds may be left out. In such a compound of Bi, HSE06's gap may be too wide as well as too narrow, and the levels' depths err with it. The edges' error also passes into the formation energies of charged states, and of those with a shallow or localised carrier.", "The remaining notes are on the crystal's structure and ground state.", "The measured crystal that matches it was made under high pressure, and may be only metastable at normal pressure.", "A real form can lie above another if it is made at high pressure or temperature. DFT can also misrank two forms, as r²SCAN puts rutile above anatase, and hcp Co above bcc.", "With spin–orbit coupling a gap in r²SCAN is usually too narrow, so it needn't be nearer the real one than the gap without."], "caution": "Some of these results are doubtful; see the notes after them.", "values": {"host_band_gap_eV": 4.14, "stable_charges": [2, 0], "further_charges_may_be_stable": true, "transition_levels": [{"charges": "+2/0", "above_valence_band_eV": 2.46, "below_conduction_band_eV": 1.68}], "formation_energy_with_fermi_level_at_valence_band_top_eV": {"+2": -1.48, "+1": 1.07, "0": 3.44}, "formation_energy_with_fermi_level_in_mid_gap_eV": 2.66, "growth_for_these_energies": {"favours_the_defect": "most", "chemical_potentials_from_elements_at_0_K_eV": {"Bi": 0.0, "Al": -5.17}, "in_equilibrium_with": ["the phases into which the crystal would decompose, in its place", "solid Bi₂O₃ from the Materials Project"]}, "capture_of_a_carrier": {"charge_before": 0, "captures": "hole", "zero_phonon_line_eV": 2.36, "relaxation_energy_eV": 0.76, "mean_phonon_energy_meV": 63, "huang_rhys_factor": 12.1, "classical_barrier_to_nonradiative_capture_eV": 0.84, "emission_peak_if_radiative_eV": 1.6, "emission_width_at_300_K_eV": 0.56}}, "structure": {"cell": {"a": 5.373, "c": 13.358}, "sites": [["Bi", "6a", 0, 0, 0], ["Al", "6a", 0, 0, 0.2241], ["O", "18b", 0.1352, 0.3445, 0.295]], "relaxed_in": "r²SCAN", "starting_structure": "a measured one from the Crystallography Open Database"}, "ground_state": {"method": "r²SCAN", "program": "our DFT code", "energy_above_hull_meV_per_atom": 53, "magnetic_order": "none"}, "notes_on_the_results": {"notes": ["Aligned by the mean electrostatic potential, HSE06's valence-band top lies 0.67 eV below r²SCAN's, and its conduction-band bottom 0.06 eV above r²SCAN's, whose gap is 3.41 eV with the supercell's settings. These values leave out spin–orbit coupling, which narrows the ground state's gap by 0.43 eV. Unless it is said below, a deep level stays put while those edges move, so its depth changes by that edge's shift.", "The formation energies and levels are from single points in our DFT code with r²SCAN, at the same k-point, on the structures that VASP relaxed: the perfect cell's and the defect's at charges of +2, +1 and 0. The elements' energies are our DFT code's too, as the chemical potentials are. The structures, the spins, the orbitals that decide which states count and the relaxation that follows a capture are VASP's. So are r²SCAN's own gap and band edges above, and the energy by which the perfect crystal traps a carrier, which therefore compares only roughly with the energies here.", "The level (+2/0) takes more than one electron at once, but there the charge +1 lies 0.10 eV higher, so near that a negative U isn't shown.", "At a charge of +2, it has 6 O at 2.04 to 2.09 Å, where Al had 6 O at 1.87 to 1.98 Å. At a charge of 0, it has 6 O at 2.19 to 2.28 Å, where Al had 6 O at 1.87 to 1.98 Å.", "These energies put the crystal 53 meV per atom above its competing phases of other formulas, so it is taken as level with them, which narrows the chemical potentials' range or fixes them.", "At a charge of 0 the defect can capture a hole from the valence-band top, which frees 2.36 eV. The atoms then move, by 2.3 amu^½ Å in mass-weighted distance, and give 0.76 eV to phonons, so the emission peaks at 1.60 eV. Of that relaxation, 0.31 eV is the correction for the cell's size, mostly for the ions' polarisation beyond it. The motion and its forces are only those within the cell. By the forces that set off that motion, the phonons' mean energy is 63 meV, and so the Huang–Rhys factor is 12. That makes the band 0.52 eV wide at half its height in the cold, and 0.56 eV at 300 K. The two states' parabolas cross 0.84 eV up, which is the classical barrier to capture without light. Any error in HSE06's gap passes into these energies. This capture is at the level (+1/0), 2.36 eV above the valence-band top and 1.78 eV below the conduction-band bottom. That isn't among the levels above, since the state at a charge of +1 misses being stable by 0.10 eV where it comes nearest. In that state, with one unpaired electron and 86% of the atoms' spin on one Bi and six O, it has 6 O at 2.13 to 2.19 Å, where Al had 6 O at 1.87 to 1.98 Å. Stiff modes rule the phonons' mean energy, so the Huang–Rhys factor is a lower bound. The hole is taken from its band's edge, though by this method it first traps itself in this crystal, by 0.39 eV, which would lower the zero-phonon line by as much. In our tests in GaN, this method's emission peaks were 0.15 to 0.9 eV too low.", "No run was made at a negative charge, since the search stops where PBEsol shows no level of the defect's own for more electrons, so such a state isn't ruled out.", "O₂ is taken as no richer than at 1000 K and 1 bar, and all else is at 0 K. With the Fermi level less than 0.74 eV above the valence-band top its energy is below zero, so it would form until it had pushed the Fermi level back. No growth is in equilibrium with so unstable a crystal. Its own atoms' chemical potentials are on average 0.05 eV higher than those that are used, and one element's may be several times that, which would shift the formation energies, but not the levels.", "The remaining notes are on the crystal's structure and ground state.", "Another structure of this formula, one built by analogy with a form of BiGaO₃, in space group Pcca, lies 7 meV per atom below the crystal.", "Without spin–orbit coupling, a wide gap in r²SCAN of an oxide of Bi is typically within about 10% of the measured edge of absorption."]}, "run_times": {"this_property": ["Our DFT code, r²SCAN single point, 5 runs: from 6 s (10 atoms, 108 k-points) to 27 s (80 atoms, 1 k-point, spin-polarised, charged cell) on 4 vCPUs, summing to 80 s.", "Our DFT code, HSE06 single point with band energies (10 atoms, 4×4×4 k-mesh, bands at 1 k-point): 13 s on 16 vCPUs (AMD EPYC).", "Our DFT code, r²SCAN single point with band energies (10 atoms, 196 k-points, bands at 4 k-points): 8 s on 4 vCPUs (AMD EPYC).", "Our DFT code, r²SCAN DFPT Γ-point phonons, permittivity and Born charges with their ground state (10 atoms, 108 k-points, further k-points of its own for the field's response): 13 s on 16 vCPUs (AMD EPYC).", "pydefect, finite-size charge corrections, 8 runs: 2 to 3 s each on 4 vCPUs, summing to 17 s.", "Its runs, timed or not, include those on the perfect crystal, and any on an element, but not those behind its hull of competing phases."]}}